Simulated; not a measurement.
{"formula": "GdCo3", "space_group": "R-3m", "property": "Mössbauer parameters", "of": {"nucleus": "155Gd"}, "method": {"name": "r²SCAN", "program": "dft", "known_error": "In our tests its isomer shifts missed 17 measured ones by 0.02 mm/s on average, of a range of 0.7."}, "notes": ["The parameters are for atoms at rest. Velocities are for the γ ray of 86.5 keV. The coupling is eQVzz, for the ground level's tabulated quadrupole moment Q of +1270 mb (Stone, IAEA, INDC(NDS)-0833, 2021). A site's number counts its element's sites in the structure's order.", "The isomer shift is against a source in SmPd₃, from the density at the nucleus by a straight line that is fitted to the measured shifts of 17 sites. Thirteen of those sites are in closely related silicides, and none is in an oxide. In our tests on three metals, Vzz was 0.4 to 1.6 times the measured one.", "Spin–orbit coupling is left out, which can move the gradients at and beside Gd. In our tests it moved some heavy elements' by next to nothing, and Bi's in Bi₂Se₃ by over half.", "The gradients are those of the magnetic state, whose order, uneven filling of the orbitals or slight distortion can give a site a gradient or an asymmetry that the structure's symmetry forbids.", "The remaining notes are on the crystal's structure and ground state.", "r²SCAN can give a metal moments that are too large, or that the real one lacks, and can choose the wrong order."], "caution": "The crystal's structure or ground state is in some doubt; see the notes after the results.", "values": {"sites": {"Gd1": {"isomer_shift_mm_per_s": 0.19, "quadrupole_coupling_mm_per_s": 6.8, "Vzz_1e21_V_per_m2": 15.5, "asymmetry": 0, "Vzz_axis": "along c"}, "Gd2": {"isomer_shift_mm_per_s": 0.06, "quadrupole_coupling_mm_per_s": -0.72, "Vzz_1e21_V_per_m2": -1.63, "asymmetry": 0, "Vzz_axis": "along c"}}, "mean_isomer_shift_mm_per_s": 0.1}, "structure": {"cell": {"a": 5.06, "c": 24.136}, "sites": [["Gd", "3a", 0, 0, 0], ["Gd", "6c", 0, 0, 0.1419], ["Co", "3b", 0, 0, 0.5], ["Co", "6c", 0, 0, 0.3271], ["Co", "18h", 0.1745, 0.8255, 0.2534]], "relaxed_in": "r²SCAN", "starting_structure": "a calculated one from the Open Quantum Materials Database"}, "ground_state": {"method": "r²SCAN", "program": "dft", "energy_above_hull_meV_per_atom": 0, "magnetic_order": "ferrimagnetic"}, "notes_on_the_results": {"notes": ["No hyperfine field is given, since in our tests at Eu and Gd its contact part was 3 to 8 times the whole measured field.", "The remaining notes are on the crystal's structure and ground state.", "Learned potentials relaxed some other structures of this formula and put them higher, and DFT didn't calculate them, so one may still be lower."]}, "run_times": {"this_property": ["r²SCAN single point with electric field gradients, 2 runs (12 atoms, spin-polarised): 40 s (500 k-points) and 78 s (1,323 k-points) on 16 vCPUs (AMD EPYC)."]}}